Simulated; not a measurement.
{"title": "The resistivity that dilute Rh adds to W", "method": "Plane-wave PAW DFT in our DFT code, at 570 eV with a Fermi–Dirac smearing of 0.1 eV. In a small cell of 64 sites, r²SCAN relaxed each defect from one or more shaken starts with no symmetry, and the lowest end was searched for lower electronic and magnetic states in each functional but LAK, which is run without spin, and only where r²SCAN finds no moment. A moment that gains under 0.01 eV is dropped. That form, and up to two within 0.2 eV of it, were then relaxed with their symmetry held in a large cell of 216 sites at the crystal's own lattice, which chose between them. The resistivity is that of a lone defect in the infinite metal, to all orders in the large cell's self-consistent potential (on 4×4×4 k-points), and is averaged over its equivalent sites and orientations. One at.% is one defect for each 100 of the crystal's atoms. PBEsol, RPBE and LAK take the same structure, scaled to their own volume of the crystal. It's the cold, dilute limit, with no phonons, clusters or Kondo effect, and with no spin–orbit coupling unless that is named.", "our tests": "In our r²SCAN tests on about ten symmetric defects in six good metals, a denser mesh or a smearing of 0.04 eV changed the resistivity by at most 2%, and a cell of half the size by at most 4% (or 5% for one very weak scatterer). On 28 impurities' places, about twice as many fresh starts of the same kinds found nothing lower by more than about 0.01 eV, but other kinds of start often did. The functionals' spread is no bound on the error. Where H, B, C, N, O, F, P, S, Cl or Ar stands for a host atom, it was also searched from farther off that site. That found a lower form or pair at about one site in five, as their records say. Other guests had that search only in a few roomy hosts. About 600 of the searched sites also had a wider search in VASP, which led to a still lower form or pair at about 4% of them, so some of the rest probably have one too.", "lab check": "This method passed its lab check on elemental metals. The main method differed from the measured residual resistivities of 67 solutes and vacancies, in 12 elemental metals, by 30% on average, where our limit for passing is 35%. The 6 vacancies were off by a factor of 1.6 on average (5 too high), and the 12 solutes in cobalt by a factor of 1.6 on average (11 too low). The worst was a magnetic solute, too low by a factor of 4.9 in r²SCAN, but within a quarter in three other functionals. The main method differed from 6 less certain values, among them Ru's only two, by a factor of 2.3 on average. We found no measurement for Rh, Ir or a compound.", "host": {"formula": "W", "structure": "bcc", "space group": "Im-3m (229)", "a, b and c in r²SCAN, Å": [3.169, 3.169, 3.169]}, "defects": [{"defect": "Rh on the W site", "the added resistivity in the dilute limit, in µΩ·cm per at.%, as a mean over directions": {"r²SCAN": 9.5, "PBEsol": 8.74, "RPBE": 9.59, "LAK": 11.7}, "the methods' range, as % of their mean": 30, "that resistivity from the small cell, in r²SCAN": {"relaxed": 9.42, "with the host's atoms left on their sites": 8.02, "relaxed, with spin–orbit coupling": 10.2}, "the relaxed defect, in r²SCAN": {"nearest atoms' distances from it, Å (and those of their sites in the perfect crystal)": ["8 W at 2.77 (2.74)", "6 W at 3.13 (3.17)"], "largest move of a host atom, Å": 0.04, "swelling of the crystal at a fixed number of sites, Å³, from the stress": -1.6, "Bader charge, e": -0.85}, "search": {"starts": 1}}], "series": ["The resistivity of Rh in place of an atom in conductors for wiring", "The resistivity of foreign atoms on the W site of W"], "structures, in r²SCAN": {"crystal": {"primitive vectors, Å": [[-1.5845, 1.5845, 1.5845], [1.5845, -1.5845, 1.5845], [1.5845, 1.5845, -1.5845]], "atoms, Å": ["W 0 0 0"], "supercell, in primitive vectors": [[6, 0, 0], [0, 6, 0], [0, 0, 6]]}, "Rh on the W site": {"place in the crystal, Å": [0.0, 0.0, 0.0], "nearest atoms, from there": ["Rh 0 0 0", "W 1.599 1.599 -1.599", "W -1.599 -1.599 1.599", "W 1.599 -1.599 1.599", "W -1.599 1.599 -1.599", "W -1.599 1.599 1.599", "W 1.599 1.599 1.599", "W 1.599 -1.599 -1.599", "W -1.599 -1.599 -1.599", "W 3.128 0 0", "W -3.128 0 0", "W 0 3.128 0", "W 0 0 3.128", "W 0 -3.128 0", "W 0 0 -3.128", "W 0 -3.166 3.166", "W 0 3.166 -3.166", "W -3.166 0 3.166", "W 3.166 3.166 0", "W 3.166 0 3.166", "W -3.166 3.166 0", "W 0 3.166 3.166", "W 0 -3.166 -3.166", "W 3.166 0 -3.166", "W 3.166 -3.166 0", "W -3.166 0 -3.166", "W -3.166 -3.166 0"]}}, "run_times": ["r²SCAN relaxation of the perfect crystal in our DFT code (1 atoms): 5 s on 8 vCPUs (AMD EPYC).", "r²SCAN relaxations from several starts, without symmetry, in our DFT code (64 atoms): 1,335 s on 16 vCPUs (Intel Xeon).", "r²SCAN search for lower electronic states in our DFT code (64 atoms): 1,858 s on 16 vCPUs (Intel Xeon).", "PBEsol stresses of the perfect crystal, for its volume, in our DFT code (1 atoms): 7 s on 8 vCPUs (AMD EPYC).", "PBEsol search for lower electronic states in our DFT code (64 atoms): 222 s on 16 vCPUs (AMD EPYC).", "RPBE stresses of the perfect crystal, for its volume, in our DFT code (1 atoms): 7 s on 8 vCPUs (AMD EPYC).", "RPBE search for lower electronic states in our DFT code (64 atoms): 211 s on 16 vCPUs (AMD EPYC).", "r²SCAN relaxation in our DFT code (216 atoms): 181 s on 16 vCPUs (AMD EPYC 9R45).", "r²SCAN residual resistivity in our DFT code, 3 runs (64 to 216 atoms): 65 to 381 s each on 16 vCPUs (AMD EPYC 9R45, Intel Xeon 6975P-C, Intel Xeon Platinum 8488C).", "PBEsol residual resistivity in our DFT code (216 atoms): 271 s on 16 vCPUs (AMD EPYC 9R45).", "RPBE residual resistivity in our DFT code, in which at least one calculation stopped for want of memory: 266 s on 16 vCPUs (AMD EPYC 9R45).", "RPBE residual resistivity in our DFT code (216 atoms): 30 s on one H100.", "LAK stresses of the perfect crystal, for its volume, in our DFT code (1 atoms): 7 s on 8 vCPUs (AMD EPYC).", "LAK residual resistivity in our DFT code, in which at least one calculation stopped for want of memory: 369 s on 16 vCPUs (Intel Xeon Platinum 8488C).", "LAK residual resistivity in our DFT code (216 atoms): 27 s on one H100.", "r²SCAN+SOC residual resistivity in our DFT code (64 atoms): 644 s on 16 vCPUs (Intel Xeon Platinum 8488C).", "r²SCAN single point on the perfect supercell in our DFT code, 2 runs (64 to 216 atoms): 17 to 57 s each on 16 vCPUs (AMD EPYC).", "PBEsol single point on the perfect supercell in our DFT code (216 atoms): 54 s on 16 vCPUs (AMD EPYC).", "RPBE single point on the perfect supercell in our DFT code (216 atoms): 72 s on 16 vCPUs (AMD EPYC).", "r²SCAN stresses of the perfect crystal, for its volume, in our DFT code (1 atoms): 6 s on 8 vCPUs (AMD EPYC)."]}